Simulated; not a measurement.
{"what": "Modifying a surface, as before an etch: O replaced by 2 F, on bare monoclinic HfO₂(-111)", "coverage": "1 exchange in the cell, which is 0.8 per nm², or 1/3 for each (1×1) cell of the unreconstructed face", "series": "The coverage changes, through 1, 2, 4, 7, 9 and 14 in the cell.", "method": "Plane-wave PAW DFT in our DFT code, with a smooth cutoff centred on 570 eV, a Γ-centred 2×2 mesh, a dipole correction, and Gaussian smearing of 0.02 eV, extrapolated to zero. Slabs and gases were relaxed in r²SCAN+rVV10. RPBE, rev-vdW-DF2 and HSE06 are single points on the r²SCAN+rVV10 structures and lattice, and of those only rev-vdW-DF2 has dispersion. The cell keeps the untreated lattice, so a modified layer can be strained. Energies have no zero-point, thermal or spin–orbit terms, and none is a barrier. Each slab's energy had a search for lower electronic states, spin-polarised ones included (a lighter one in HSE06). Each gas is the lowest of a few shapes, in each functional's own lowest spin, which needn't be the measured ground state.", "starting_surface": "Hf₃₆O₇₂, over 131.0 Å². The slab was cut from the bulk crystal, with 3 trilayers, of which the lowest is held. Its back is bare and relaxed.", "search": "Basin hopping with short anneals, on the learned potentials PET-MAD-XS and PET-MAD-S (1.6), which have no spin, tried 5,792 structures, with the added atoms on the surface, in its bonds and beneath it. The lowest structures on like materials and with other added elements were also tried here, first on a learned potential. The surface's own atoms could move, but none was added or lost beyond the exchange, which fixes only the net composition. A structure didn't count if a molecule had come off, if two like added atoms had bonded, if one lay among the held atoms, or if it stood over 6 Å above the starting top. DFT calculated 16 of them and relaxed 9, with PET-MAD-S choosing the optimiser's steps. The lowest in this cell needn't be the real surface's form, nor one that it can reach.", "known_errors": "This surface's values haven't been checked against measurements. On elemental metals, r²SCAN+rVV10 overbound 14 measured adatoms by a mean 12% of their bonds (0.41 eV), and RPBE erred by 5%. Against nine measured enthalpies of reactions among main-group gases, the bare electronic energies were off by a mean 2% (0.16 eV) in r²SCAN+rVV10, 8% in RPBE, 5% in rev-vdW-DF2 and 2% in HSE06. Against four of tungsten's fluorides, which also lack spin–orbit coupling, r²SCAN+rVV10 overbound by a mean 7% (0.9 eV). Removal energies haven't been checked against measurements, and aren't etch rates. They can jump by several eV between coverages, with how well the hole heals. Of about 1,600 whose remaining atoms another calculation also reached, a fifth were over 10% lower with the rest in its lowest known form. RPBE's removal energies can be far below the others'. In one test each on Si, TiN and HfO₂, relaxing the slabs in RPBE at its own volume raised them by 1, 5 and 19% (up to 0.65 eV), which closed under a fifth of that difference. A second search, twice as hard and from another seed, ended over 0.05 eV a cell above or below the first in 3 of 78 plain overlayers, and in 33 of 76 rebuilt layers. Those 33 differed by a median 3% of the mean reaction energy (0.04 eV), and four by over 10%. On the same structures and one k-point, VASP differed from our DFT code by a mean 0.7% in both 173 reaction energies (0.01 eV) and 100 removal energies (0.03 eV).", "lowest_structure_in_r²SCAN+rVV10": "The added atoms lie on the surface, and break none of its back bonds.", "reaction_energies_eV (negative is downhill)": [{"reaction": "O(surface) + 2 HF(g) → 2 F(surface) + H₂O(g)", "mean_from_the_starting_surface": {"r²SCAN+rVV10": -2.7, "RPBE": -1.92, "rev-vdW-DF2": -2.37, "HSE06": -2.33}, "methods_on_its_sign": "they agree"}, {"reaction": "O(surface) + F₂(g) → 2 F(surface) + 1/2 O₂(g)", "mean_from_the_starting_surface": {"r²SCAN+rVV10": -5.84, "RPBE": -4.96, "rev-vdW-DF2": -5.37, "HSE06": -5.52}, "methods_on_its_sign": "they agree"}], "the_modified_layer": {"about": "All in r²SCAN+rVV10, as means over each group. For the surface's own atoms, two numbers are the values before and after the modification. Bonds are judged by distance. A back bond joins two of the starting surface's atoms, other than H and terminal groups, and counts as broken once it's 25% longer or another atom has gone into it. ICOHP (more negative for a stronger covalent bond, and not a bond energy) and the bond order ICOBI come from our DFT code's own, still provisional projection, and compare only between bonds of the same elements. Bader's charges are left out where their basins are in doubt. Löwdin's depend on the projection, and show only trends.", "added_atoms": [{"atoms": "1 F, bonded to 1 Hf", "height_over_those_Å": 1.57, "Bader_charge_e": -0.78, "Löwdin_charge_e": -0.49, "F–Hf": {"length_Å": 2.032, "ICOHP_eV": -5.14, "ICOBI": 0.55}}, {"atoms": "1 F, bonded to 2 Hf", "height_over_those_Å": 1.27, "Bader_charge_e": -0.78, "Löwdin_charge_e": -0.47, "F–Hf": {"length_Å": 2.144, "ICOHP_eV": -3.85, "ICOBI": 0.4}}], "lowest_and_highest_added_atom_over_the_starting_top_Å": [0.02, 0.25], "mean_distance_to_the_nearest_like_added_atom_Å": {"F": 4.26}, "the_surface's_atoms": [{"atoms": "3 Hf, bonded to 1 F of the added atoms", "rise_Å": -0.02, "Bader_charge_e": [2.69, 2.74], "change_of_Löwdin_charge_e": 0.06, "back_bonds_an_atom": {"before": 6.3, "kept": 5.7, "lost_in_the_exchange": 0.7}, "kept_back_bonds": {"to": "O", "length_Å": [2.158, 2.141], "ICOHP_eV": [-4.35, -4.48], "ICOBI": [0.532, 0.549]}}], "broken_back_bonds_in_the_cell": 0}, "levels_eV": {"about": "The edges are the highest filled and lowest empty levels on the mesh, from the vacuum over the top face. The whole slab's are often states of its untreated back. They are a thin slab's, which may be surface states, and aren't the bulk's ionisation energy or electron affinity.", "edges": {"r²SCAN+rVV10": {"before": {"whole_slab": [-6.84, -2.36]}, "after": {"whole_slab": [-6.9, -2.41]}}, "HSE06": {"before": {"whole_slab": [-7.53, -1.91]}, "after": {"whole_slab": [-7.59, -1.97]}}}, "rise_of_the_vacuum_level_over_the_held_atoms'_potential": {"r²SCAN+rVV10": 0.05, "RPBE": 0.06, "rev-vdW-DF2": 0.05, "HSE06": 0.05}}, "other_structures": {"others_that_r²SCAN+rVV10_relaxed_to_within_0.01_to_0.2_eV_a_cell": 2, "some_with_other_sites_or_bonds (which needn't be the next lowest)": [{"r²SCAN+rVV10_energy_above_this_one_eV_a_cell": 0.59, "added_atoms": "2 F bonded to 2 Hf. Broken bonds of the surface's own: 1. New ones: 2."}]}, "structure": {"about": "Relaxed in r²SCAN+rVV10, in Cartesian Å, and without its 62 deepest atoms.", "cell": [[11.87, 0.0, 0.0], [-4.945, 11.033, 0.0], [0.0, 0.0, 28.0]], "added": ["F 8.07 3.30 11.02", "F 0.40 2.61 10.79"], "others": ["O 1.01 9.99 10.77", "O 6.55 6.22 10.77", "O 3.95 9.05 10.31", "O 3.25 1.70 10.29", "O -2.30 5.40 10.27", "O -1.70 8.99 10.20", "O 3.87 5.29 10.19", "O 9.70 1.55 10.12", "O 5.71 1.57 9.93", "O 6.41 8.85 9.90", "Hf -0.49 10.87 9.88", "O 0.11 5.12 9.87", "Hf 5.09 7.18 9.85", "Hf -1.31 3.50 9.84", "O 0.28 0.15 9.64", "O 0.89 7.49 9.61", "Hf 5.17 10.60 9.61", "Hf -1.12 6.92 9.60", "Hf 4.47 3.28 9.56", "Hf 7.63 2.09 9.45", "Hf 7.67 5.45 9.37", "Hf 2.10 9.17 9.34", "Hf -3.58 9.37 9.33", "Hf 2.00 5.69 9.32", "Hf 1.51 1.73 9.19", "O 6.38 3.87 9.14", "O 8.05 0.06 8.88", "O -3.17 7.37 8.84", "O 2.42 3.69 8.82", "O 3.24 7.26 8.62", "O -2.36 10.96 8.59", "O 8.91 3.57 8.57", "O -0.23 2.74 8.32", "O 0.43 10.16 8.28", "O 6.07 6.54 8.26", "O 5.18 10.25 7.65", "O -1.08 6.56 7.64", "O 4.42 2.79 7.61", "O 7.23 1.93 7.28", "O -3.98 9.28 7.28", "O 1.62 5.61 7.27", "O 2.43 9.21 7.07", "O 1.76 1.83 7.05", "O 8.04 5.52 7.03", "Hf 8.36 0.11 6.78"]}, "run_times": ["r²SCAN+rVV10 relaxation of the starting surface in our DFT code, with other functionals' single points (108 atoms): 774 s on 16 vCPUs (AMD EPYC).", "r²SCAN+rVV10 relaxations of a gas in our DFT code, with other functionals' single points, 4 runs (2 to 3 atoms): 143 to 1,851 s each on 8 vCPUs (AMD EPYC).", "relaxations with the treatment undone, on the learned potential PET-MAD-S (1.6): 129 s on 16 vCPUs (AMD EPYC).", "HSE06 single points in our DFT code, from r²SCAN+rVV10's states, 2 runs (108 to 109 atoms): 64 s each on one H200.", "basin hopping on the learned potentials PET-MAD-XS and PET-MAD-S (1.6), 2 runs (109 atoms): 1,149 to 1,276 s each on 16 vCPUs (AMD EPYC, Intel Xeon).", "r²SCAN+rVV10 relaxations of a coverage's candidates in our DFT code, with other functionals' single points (109 atoms): 2,466 s on 16 vCPUs (AMD EPYC).", "relaxations with a learned potential, and not DFT, 2 runs (109 atoms): 1 to 2 s each on one shared H100.", "a look for atoms to remove, on the learned potential PET-MAD-S (1.6): 1 s on 16 vCPUs (AMD EPYC)."]}